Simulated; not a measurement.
{"material": "amorphous B₀.₆Be₀.₄O₁.₃ on 4H-SiC", "family": "amorphous insulators on GaN and silicon carbide", "design": {"channel": "4H-SiC", "host": "B", "guest": "Be", "share": 0.4, "nitrogen": 0}, "what": "one cell of amorphous B₀.₆Be₀.₄O₁.₃", "formula": "Be24B36O78", "method": "Quenched from the melt with the learned potential PET-MAD, which also gave the vibrations, and relaxed with its cell in r²SCAN (our DFT code). The gap with vibrations is from one snapshot, so its difference from the gap at rest is noisy. A gap is at Γ. It passes over one filled level for every 20 anions, and up to as many empty ones that are spread over fewer than ten atoms. The optical permittivity is from r²SCAN in VASP.", "check_against_measurements": {"summary": "Barriers for holes were compared with 18 photoemission values from three groups, mostly of simple oxides on GaN. A change of insulator within one group's values was 0.63 eV off, against 1.03 eV for predicting no change, but among the metal oxides alone it was hardly better than predicting no change. Barriers for electrons failed the same check (1.6 eV off, no better than no change), and oxynitrides, the interface's own dipole and the other properties are unchecked.", "properties": {"barrier for holes": {"bar": "missed, with an error in a change of 0.63 eV, where 0.5 was allowed and predicting no change gives 1.03", "least_change_taken_as_resolved": "0.65 eV"}}, "failed": {"barrier for electrons": "an error in a change of 1.63 eV, against a bar of 0.50 and 1.60 for predicting no change"}}, "known_limit": "Against 12 measured cases on GaN and SiC, ten of this method's conduction edges were within about 0.8 eV, as often high as low. MgO's was about 3 eV too low, and that of an oxide of Al and Ti 1.5 eV too high. So a change in the barrier for electrons between insulators was no better than predicting none.", "caveats": ["By our own rule, a cell is partly crystallised if its cations' strongest Bragg peak is over half a perfect crystal's. Glassy ones have 0.15 to 0.4 of it, and some lie between.", "The hybrid's gaps of these glasses can miss those of real films by about 2 eV either way. Silica's is 9.9 eV against a measured 8.9 (Afanas'ev and Stesmans, 2000), and MgO's barriers on GaN are 2.3 eV for holes and 0.1 for electrons, against a measured 1.2 and 2.8 (Supardan and colleagues, 2019)."], "quench_ps": 14.4, "partly_crystallised": false, "density_g_cm3": 1.903, "optical_permittivity_zz": 2.208, "gap_ev": {"r2scan": 5.887, "hse06": 7.037, "dielectric_dependent_pbe0": 9.639, "dielectric_dependent_pbe0_with_vibrations": 9.187}, "cations": {"B": {"anions_around": 3.056, "median_bond_angstrom": 1.371}, "Be": {"anions_around": 3.542, "median_bond_angstrom": 1.614}}, "largest_force_left_ev_angstrom": 0.056, "structure_from_learned_potential": {"lattice_angstrom": [[11.773, 0.0, 0.0], [0.0, 11.773, 0.0], [0.0, 0.0, 11.773]], "sites_fractional": [["O", 0.1409, 0.143, 0.8876], ["B", 0.4259, 0.835, 0.0906], ["O", 0.7725, 0.9895, 0.0719], ["O", 0.6216, 0.5089, 0.7505], ["B", 0.3791, 0.8029, 0.286], ["O", 0.1369, 0.8858, 0.9777], ["B", 0.4298, 0.8865, 0.574], ["B", 0.003, 0.7339, 0.1822], ["Be", 0.8846, 0.0529, 0.1117], ["O", 0.603, 0.0591, 0.9362], ["Be", 0.8196, 0.2719, 0.6844], ["O", 0.8969, 0.7882, 0.6781], ["O", 0.7897, 0.2498, 0.815], ["O", 0.9672, 0.3141, 0.333], ["Be", 0.7185, 0.1935, 0.482], ["O", 0.8745, 0.1673, 0.1722], ["B", 0.3515, 0.5926, 0.2765], ["Be", 0.0365, 0.1365, 0.9806], ["Be", 0.004, 0.3355, 0.0988], ["O", 0.0061, 0.0162, 0.0604], ["B", 0.8371, 0.1394, 0.8355], ["O", 0.4142, 0.1226, 0.9078], ["B", 0.0078, 0.4951, 0.8651], ["O", 0.787, 0.5403, 0.4951], ["Be", 0.7458, 0.0661, 0.6682], ["O", 0.8148, 0.0473, 0.7764], ["O", 0.4564, 0.8134, 0.1994], ["O", 0.251, 0.5224, 0.2727], ["B", 0.3606, 0.2595, 0.3814], ["O", 0.0925, 0.6624, 0.2035], ["O", 0.642, 0.0138, 0.615], ["O", 0.148, 0.1511, 0.6838], ["B", 0.4077, 0.4273, 0.6523], ["Be", 0.1515, 0.8695, 0.8283], ["O", 0.1635, 0.8387, 0.4141], ["B", 0.143, 0.5683, 0.9827], ["O", 0.3131, 0.8631, 0.0712], ["B", 0.2848, 0.4064, 0.2671], ["B", 0.3951, 0.1642, 0.0123], ["O", 0.2873, 0.3533, 0.3675], ["B", 0.0483, 0.9103, 0.0534], ["Be", 0.3096, 0.6906, 0.8455], ["O", 0.6096, 0.255, 0.4821], ["B", 0.7403, 0.8782, 0.1074], ["B", 0.0502, 0.1717, 0.6289], ["B", 0.683, 0.3919, 0.2489], ["O", 0.0374, 0.6851, 0.4491], ["O", 0.0192, 0.5084, 0.3649], ["O", 0.2798, 0.8241, 0.8676], ["O", 0.2545, 0.3516, 0.9379], ["O", 0.5742, 0.638, 0.0055], ["B", 0.6467, 0.6162, 0.7261], ["O", 0.4398, 0.4886, 0.0322], ["O", 0.7576, 0.6576, 0.7373], ["O", 0.3612, 0.3706, 0.7358], ["B", 0.84, 0.4686, 0.5683], ["O", 0.5004, 0.8253, 0.005], ["B", 0.8034, 0.2561, 0.1231], ["Be", 0.0417, 0.5513, 0.4894], ["B", 0.5123, 0.2932, 0.521], ["B", 0.5221, 0.0971, 0.8671], ["B", 0.274, 0.8669, 0.437], ["O", 0.7924, 0.1719, 0.5974], ["Be", 0.4946, 0.4754, 0.1542], ["O", 0.1559, 0.5361, 0.5739], ["O", 0.5386, 0.1133, 0.7533], ["O", 0.7712, 0.3194, 0.2293], ["O", 0.7152, 0.794, 0.5933], ["O", 0.3154, 0.363, 0.1646], ["O", 0.1271, 0.9769, 0.7711], ["O", 0.6982, 0.7998, 0.0284], ["O", 0.8706, 0.3328, 0.0504], ["B", 0.0283, 0.3292, 0.7602], ["Be", 0.6888, 0.0825, 0.0231], ["O", 0.0773, 0.245, 0.0488], ["O", 0.0745, 0.8221, 0.5905], ["O", 0.0524, 0.4296, 0.1881], ["Be", 0.7884, 0.7423, 0.2751], ["O", 0.3311, 0.7001, 0.3118], ["B", 0.594, 0.7531, 0.0136], ["O", 0.4072, 0.2587, 0.4896], ["O", 0.0327, 0.5246, 0.9723], ["O", 0.291, 0.1658, 0.064], ["O", 0.0425, 0.5614, 0.7734], ["O", 0.997, 0.8228, 0.1091], ["O", 0.1305, 0.3747, 0.7345], ["O", 0.7554, 0.8501, 0.2147], ["O", 0.9129, 0.1567, 0.9241], ["O", 0.9575, 0.4795, 0.5825], ["O", 0.0108, 0.1346, 0.5321], ["O", 0.7016, 0.2102, 0.0678], ["B", 0.2522, 0.8572, 0.9759], ["O", 0.5669, 0.6875, 0.6774], ["Be", 0.0704, 0.4806, 0.6592], ["O", 0.9742, 0.2511, 0.6954], ["B", 0.0092, 0.7925, 0.6791], ["B", 0.0903, 0.7823, 0.4838], ["Be", 0.3083, 0.4296, 0.0368], ["O", 0.4507, 0.5476, 0.2502], ["O", 0.2123, 0.5339, 0.0645], ["O", 0.2349, 0.6409, 0.723], ["B", 0.0101, 0.4109, 0.2984], ["O", 0.9173, 0.7072, 0.2561], ["O", 0.073, 0.7636, 0.779], ["O", 0.3445, 0.8938, 0.3467], ["O", 0.9626, 0.3873, 0.843], ["O", 0.6832, 0.4603, 0.3401], ["Be", 0.1433, 0.5384, 0.1826], ["B", 0.472, 0.5855, 0.9711], ["O", 0.5165, 0.3855, 0.6036], ["B", 0.6007, 0.7701, 0.602], ["O", 0.5187, 0.8206, 0.5381], ["Be", 0.8716, 0.2898, 0.9241], ["O", 0.4443, 0.9749, 0.6459], ["B", 0.7324, 0.5551, 0.3897], ["B", 0.2538, 0.567, 0.6303], ["B", 0.7889, 0.7467, 0.6694], ["O", 0.319, 0.8626, 0.5426], ["O", 0.7754, 0.392, 0.6317], ["O", 0.5927, 0.3845, 0.1717], ["Be", 0.6395, 0.4217, 0.6612], ["B", 0.1427, 0.0873, 0.7848], ["Be", 0.3562, 0.2293, 0.1713], ["O", 0.3584, 0.5242, 0.6055], ["B", 0.1263, 0.6538, 0.7911], ["O", 0.7249, 0.6567, 0.3443], ["Be", 0.2584, 0.3582, 0.809], ["Be", 0.1963, 0.2348, 0.9882], ["Be", 0.589, 0.2695, 0.0996], ["O", 0.4731, 0.2174, 0.0827], ["B", 0.5444, 0.0324, 0.6691], ["Be", 0.8682, 0.2333, 0.2983], ["O", 0.8139, 0.1657, 0.3976], ["Be", 0.889, 0.1509, 0.5004], ["Be", 0.0138, 0.6369, 0.3245], ["O", 0.1769, 0.6441, 0.9029], ["O", 0.4076, 0.6265, 0.8887], ["O", 0.3824, 0.1924, 0.2945]]}, "structure_after_r2scan": {"lattice_angstrom": [[11.46, -0.111, -0.345], [-0.111, 11.712, -0.162], [-0.345, -0.162, 12.065]], "sites_fractional": [["O", 0.1263, 0.1433, 0.8733], ["B", 0.4301, 0.8329, 0.1131], ["O", 0.7763, 0.9922, 0.0863], ["O", 0.6574, 0.5197, 0.746], ["B", 0.3789, 0.8073, 0.3008], ["O", 0.1323, 0.8756, 0.9861], ["B", 0.4165, 0.8959, 0.5928], ["B", 0.0034, 0.7398, 0.1878], ["Be", 0.8938, 0.0604, 0.1112], ["O", 0.5923, 0.0416, 0.9528], ["Be", 0.8213, 0.26, 0.6682], ["O", 0.9091, 0.8244, 0.6607], ["O", 0.7833, 0.2425, 0.7932], ["O", 0.9891, 0.3075, 0.3298], ["Be", 0.7132, 0.2084, 0.4611], ["O", 0.8849, 0.1798, 0.1628], ["B", 0.3576, 0.5966, 0.2813], ["Be", 0.0268, 0.1342, 0.9668], ["Be", 0.9997, 0.3378, 0.0846], ["O", 0.0096, 0.0202, 0.0549], ["B", 0.8201, 0.1293, 0.8171], ["O", 0.4013, 0.1098, 0.9161], ["B", 0.0079, 0.4805, 0.8521], ["O", 0.7749, 0.5339, 0.5014], ["Be", 0.7238, 0.0679, 0.6425], ["O", 0.7938, 0.0402, 0.7514], ["O", 0.4593, 0.8181, 0.2216], ["O", 0.2543, 0.5247, 0.2681], ["B", 0.3576, 0.26, 0.3757], ["O", 0.0918, 0.6638, 0.2039], ["O", 0.5974, 0.0541, 0.6052], ["O", 0.1413, 0.1192, 0.6766], ["B", 0.4159, 0.423, 0.6615], ["Be", 0.1434, 0.8583, 0.8436], ["O", 0.1501, 0.8407, 0.4143], ["B", 0.1394, 0.5623, 0.9776], ["O", 0.3151, 0.8609, 0.0853], ["B", 0.286, 0.4084, 0.2618], ["B", 0.3844, 0.1556, 0.0169], ["O", 0.2883, 0.3572, 0.3595], ["B", 0.0486, 0.9124, 0.0591], ["Be", 0.3129, 0.6866, 0.8535], ["O", 0.6107, 0.2833, 0.4634], ["B", 0.7471, 0.8836, 0.1269], ["B", 0.0448, 0.1511, 0.6178], ["B", 0.698, 0.4063, 0.2372], ["O", 0.0355, 0.6787, 0.4494], ["O", 0.0226, 0.5068, 0.3567], ["O", 0.2787, 0.8191, 0.8835], ["O", 0.2555, 0.3495, 0.9337], ["O", 0.5834, 0.6322, 0.021], ["B", 0.672, 0.6281, 0.7191], ["O", 0.4377, 0.4894, 0.0376], ["O", 0.7822, 0.6828, 0.7281], ["O", 0.3713, 0.367, 0.7422], ["B", 0.8406, 0.461, 0.5625], ["O", 0.5061, 0.8174, 0.0342], ["B", 0.806, 0.2638, 0.1123], ["Be", 0.0447, 0.5437, 0.4838], ["B", 0.5145, 0.3023, 0.5155], ["B", 0.5132, 0.0872, 0.8834], ["B", 0.2634, 0.8778, 0.4378], ["O", 0.7849, 0.1643, 0.573], ["Be", 0.4961, 0.4792, 0.1586], ["O", 0.1612, 0.5277, 0.5744], ["O", 0.538, 0.1175, 0.7788], ["O", 0.7889, 0.3377, 0.2142], ["O", 0.7083, 0.8331, 0.6145], ["O", 0.3152, 0.3626, 0.1625], ["O", 0.1085, 0.96, 0.782], ["O", 0.7107, 0.7961, 0.0506], ["O", 0.8638, 0.3321, 0.031], ["B", 0.0341, 0.3103, 0.7513], ["Be", 0.686, 0.0783, 0.0337], ["O", 0.0701, 0.249, 0.0304], ["O", 0.0976, 0.8019, 0.5977], ["O", 0.0494, 0.4276, 0.1816], ["Be", 0.7938, 0.7565, 0.2904], ["O", 0.338, 0.7012, 0.3274], ["B", 0.6026, 0.7478, 0.0355], ["O", 0.4058, 0.2612, 0.4849], ["O", 0.0265, 0.5167, 0.9585], ["O", 0.2775, 0.1623, 0.0606], ["O", 0.0444, 0.5444, 0.7643], ["O", 0.9998, 0.8363, 0.1269], ["O", 0.1369, 0.3583, 0.7252], ["O", 0.7578, 0.865, 0.2344], ["O", 0.8936, 0.1428, 0.9135], ["O", 0.9613, 0.4675, 0.5667], ["O", 0.0041, 0.1203, 0.5178], ["O", 0.6961, 0.21, 0.0699], ["B", 0.2524, 0.8516, 0.9887], ["O", 0.5794, 0.6889, 0.6735], ["Be", 0.0751, 0.4647, 0.6499], ["O", 0.9732, 0.233, 0.683], ["B", 0.0217, 0.7969, 0.6782], ["B", 0.0921, 0.7762, 0.4873], ["Be", 0.3063, 0.4284, 0.0372], ["O", 0.4577, 0.5545, 0.2522], ["O", 0.2078, 0.5328, 0.0642], ["O", 0.2384, 0.6362, 0.7283], ["B", 0.0182, 0.4071, 0.2912], ["O", 0.9165, 0.7111, 0.256], ["O", 0.0682, 0.7506, 0.7803], ["O", 0.3346, 0.8991, 0.3522], ["O", 0.9681, 0.369, 0.8301], ["O", 0.7068, 0.4867, 0.3173], ["Be", 0.1409, 0.5401, 0.178], ["B", 0.4766, 0.5826, 0.9791], ["O", 0.5234, 0.3817, 0.6119], ["B", 0.5971, 0.7854, 0.6151], ["O", 0.5028, 0.8281, 0.5573], ["Be", 0.8645, 0.2801, 0.9089], ["O", 0.4319, 0.969, 0.6824], ["B", 0.7421, 0.5709, 0.3949], ["B", 0.2598, 0.5629, 0.6372], ["B", 0.7994, 0.7803, 0.6706], ["O", 0.3062, 0.8877, 0.5438], ["O", 0.7826, 0.3842, 0.6266], ["O", 0.5947, 0.387, 0.1714], ["Be", 0.6532, 0.4239, 0.6628], ["B", 0.1299, 0.072, 0.781], ["Be", 0.3499, 0.2268, 0.1704], ["O", 0.3675, 0.5215, 0.6189], ["B", 0.1263, 0.6425, 0.7883], ["O", 0.7406, 0.6807, 0.3733], ["Be", 0.2649, 0.3527, 0.8076], ["Be", 0.19, 0.2362, 0.9784], ["Be", 0.5848, 0.2683, 0.1046], ["O", 0.4667, 0.21, 0.0897], ["B", 0.5236, 0.0476, 0.6865], ["Be", 0.8774, 0.2405, 0.2885], ["O", 0.8081, 0.1813, 0.3795], ["Be", 0.8807, 0.1449, 0.4813], ["Be", 0.0142, 0.6357, 0.322], ["O", 0.1785, 0.6333, 0.9004], ["O", 0.4162, 0.6235, 0.8929], ["O", 0.3747, 0.1896, 0.2915]]}, "run_times": ["r²SCAN and HSE06 on the channel's crystal in our DFT code (8 atoms): 8 s on 16 vCPUs (Intel Xeon).", "melt, quench and vibrations of the glass with PET-MAD, 6 runs (138 atoms): 2,445 to 4,229 s each on 4 vCPUs (AMD EPYC).", "r²SCAN relaxation of the glass in our DFT code, 6 runs (138 atoms): 174 to 626 s each on 16 vCPUs (Intel Xeon).", "levels of the glass in our DFT code, once with HSE06 and twice with dielectric-dependent PBE0, 6 runs (138 atoms): 273 to 420 s each on 16 vCPUs (Intel Xeon).", "melt and quench of the insulator on the channel with PET-MAD, 10 runs (311 atoms): 763 to 2,041 s each on 16 vCPUs (AMD EPYC, Intel Xeon).", "r²SCAN relaxation of the stack in our DFT code, 10 runs (407 atoms): 198 to 306 s each on 16 vCPUs (Intel Xeon)."]}